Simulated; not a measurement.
{"formula": "LiCuO", "space_group": "I4/mmm", "property": "point defect", "of": {"defect": "Cl on O's site"}, "method": {"name": "HSE06 supercell at one k-point, with the atoms held where r²SCAN left them after a search in PBEsol, and corrected for its size", "program": "VASP 6.6.1, with our DFT code for the band gap and the permittivities, and pydefect 0.10.1 for the correction"}, "notes": ["Charges from +1 to −1 were calculated, in a supercell of 96 atoms whose images lie 11.4 Å apart. There, at one mean-value k-point, away from Γ, VASP relaxed eleven defect structures with PBEsol, and then, with r²SCAN, the best at each charge that the defect held. A relaxation stops, often at its first step in the second functional, once it is predicted to gain under 4 meV more in the first or 8 meV in the second, and that gain is counted. One that runs out of steps may have up to 50 meV left. The size correction (after Kumagai and Oba) uses a static permittivity of 6.4 to 8.6 by axis.", "Only the nearest neighbours are listed, so longer bonds may be left out.", "The remaining notes are on the crystal's structure and ground state.", "r²SCAN puts Cu's and Ag's filled d levels too high, so such a compound's gap is typically 0.8 to 1.5 eV too narrow, and can close."], "values": {"host_band_gap_eV": 2.29, "stable_charges": [1, 0, -1], "transition_levels": [{"charges": "+1/0", "above_valence_band_eV": 1.11, "below_conduction_band_eV": 1.18}, {"charges": "0/-1", "above_valence_band_eV": 1.8, "below_conduction_band_eV": 0.49}]}, "structure": {"cell": {"a": 8.394, "c": 3.824}, "sites": [["Li", "8i", 0.3518, 0, 0], ["Cu", "8h", 0.3412, 0.3412, 0], ["O", "8j", 0.1904, 0.5, 0]], "relaxed_in": "r²SCAN", "starting_structure": "a measured one from the Crystallography Open Database"}, "ground_state": {"method": "r²SCAN", "program": "our DFT code", "energy_above_hull_meV_per_atom": 0, "magnetic_order": "none"}, "notes_on_the_results": {"notes": ["VASP then ran HSE06 on three of the defect's structures and on the perfect cell, with the atoms held. Those are the states that were stable in r²SCAN or might become so, and the hybrid hasn't tested any other charge. The valence-band top is the perfect cell's highest level, moved by r²SCAN's step from its k-point to the true top, and the gap of 2.3 eV is HSE06's by our DFT code.", "As the Fermi level rises through the gap, the defect's charge goes from +1 to 0, then −1. (+1/0) lies 1.11 eV above the valence-band top and 1.18 eV below the conduction-band bottom. (0/−1) lies 1.80 eV above the valence-band top and 0.49 eV below the conduction-band bottom.", "Counting from the valence-band top, the study from r²SCAN's energies, in the same gap, has (+1/0) at 1.19 eV; (0/−1) at 1.79 eV.", "At a charge of +1, it has 1 Cu at 2.11 Å and 3 Li at 2.30 to 2.50 Å, where O had 2 Cu at 1.84 Å and 4 Li at 1.94 to 2.03 Å (of which 1 Li is now 2.91 Å away and 1 Cu is now 2.96 Å away), and lies 0.7 Å off the site, and one Cu atom has moved 2.8 Å off its site. At a charge of 0, with one unpaired electron and 52% of the atoms' spin on five Cu, it has 1 Cu at 2.12 Å and 3 Li at 2.26 to 2.45 Å, where O had 2 Cu at 1.84 Å and 4 Li at 1.94 to 2.03 Å (of which 1 Li is now 2.85 Å away and 1 Cu is now 3.08 Å away), and lies 0.7 Å off the site, and one Cu atom has moved 2.8 Å off its site. At a charge of −1, it has 1 Cu at 2.14 Å and 3 Li at 2.22 to 2.41 Å, where O had 2 Cu at 1.84 Å and 4 Li at 1.94 to 2.03 Å (of which 1 Li is now 2.70 Å away and 1 Cu is now 3.18 Å away), and lies 0.6 Å off the site, and one Cu atom has moved 2.8 Å off its site."], "on_the_method": {"known_error": "Twenty donors' levels were 0.13 eV from measured ones on average, but the eight deeper than 0.1 eV were 0.3 off and the worst 1.2."}}, "run_times": {"this_property": ["Our DFT code, r²SCAN single point (12 atoms, 81 k-points): 9 s on 4 vCPUs (AMD EPYC).", "Our DFT code, HSE06 single point with band energies (12 atoms, 192 k-points, bands at 2 k-points): 51 s on 16 vCPUs (AMD EPYC).", "Our DFT code, r²SCAN single point with band energies (12 atoms, 192 k-points, bands at 4 k-points): 8 s on 4 vCPUs (AMD EPYC).", "Our DFT code, r²SCAN DFPT Γ-point phonons, permittivity and Born charges with their ground state (12 atoms, 160 k-points, further k-points of its own for the field's response): 24 s on 16 vCPUs (AMD EPYC).", "pydefect, finite-size charge corrections, 13 runs: 2 to 4 s each on 4 vCPUs (AMD EPYC), summing to 36 s.", "Its runs, timed or not, include those on the perfect crystal, and the semilocal search for the defect's structures."]}}